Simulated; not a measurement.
{"formula": "SrAgF5", "space_group": "C2/c", "property": "dielectric response", "method": {"name": "r²SCAN finite displacements for the vibrations and the Born charges, by forces and Berry phases, and HSE06 perturbation theory for the electronic permittivity, at 0 K, in its magnetic order and averaged over that order's domains", "program": "dft", "known_error": "In our tests of this method on magnetic insulators in which HSE06 gave a value, most of them with a U, the electronic permittivity was typically 5% from the measured one (12 crystals, whose mean errors reached 10%), and the static one typically 7% (15, many measured at room temperature, whose mean errors reached 21%), but no tested crystal had a moment on a 4d or 5d metal."}, "notes": ["Perturbation theory here doesn't take r²SCAN with spin, so the electronic permittivity is HSE06's, on the same structure.", "The indices and the reflectance, at normal incidence, hold well below the gap and above the vibrations, and the polarisability is by Clausius and Mossotti's relation. A single permittivity is a mean over directions, and the single index and the reflectance follow from the mean electronic permittivity. The principal indices are listed lowest first, and the birefringence is their spread.", "Tensors have x along a and y in the plane of a and b, and a Born tensor is that of the atom at its site's listed position, with a row for each direction of the field. An element's sites are numbered in the structure's order.", "The listed frequencies are harmonic, at Γ and transverse, with each degenerate set given once. Stability away from Γ wasn't calculated.", "The remaining notes are on the crystal's structure and ground state.", "r²SCAN can choose the wrong magnetic order, or give one to a crystal that really has none."], "caution": "Some of these results are doubtful; see the notes after them.", "values": {"static_permittivity": 7.36, "electronic_permittivity": 3.42, "ionic_permittivity": 3.94, "refractive_index": 1.85, "principal_refractive_indices": [1.679, 1.688, 2.143], "birefringence": 0.465, "reflectance_below_the_gap": 0.089, "electronic_polarisability_Å3_per_formula_unit": 13.0, "static_permittivity_tensor": [[6.14, 0, -1.42], [0, 7.39, 0], [-1.42, 0, 8.54]], "electronic_permittivity_tensor": [[3.13, 0, -0.68], [0, 2.85, 0], [-0.68, 0, 4.28]], "born_charges_e": [{"site": "Ag", "mean": 3.06, "tensor": [[2.77, -0.57, -0.54], [-0.07, 2.68, 0.13], [-0.51, 1.09, 3.72]]}, {"site": "Sr", "mean": 2.81, "tensor": [[2.99, 0, 0.26], [0, 2.91, 0], [0.28, 0, 2.52]]}, {"site": "F1", "mean": -1.4, "tensor": [[-0.8, 0, 1.17], [0, -0.63, 0], [1.16, 0, -2.77]]}, {"site": "F2", "mean": -1.11, "tensor": [[-0.58, -0.04, 0.13], [-0.05, -1.95, 0.09], [0.13, 0, -0.79]]}, {"site": "F3", "mean": -1.13, "tensor": [[-1.91, -0.15, -0.58], [-0.08, -0.53, -0.04], [-0.59, -0.01, -0.94]]}], "infrared_active_frequencies_cm-1": [87, 95, 109, 127, 138, 160, 163, 171, 173, 183, 190, 212, 226, 232, 264, 304, 414, 415, 475, 497, 523], "permittivity_that_each_adds": [0.47, 0.22, 0.23, 0.58, 0.09, 0.11, 0.18, 0.23, 0.37, 0.0, 0.0, 0.0, 0.02, 0.01, 0.32, 0.05, 0.01, 0.33, 0.4, 0.32, 0.0], "other_optical_frequencies_cm-1": [22, 42, 49, 99, 105, 140, 163, 165, 177, 184, 192, 232, 255, 343, 376, 394, 456, 493], "highest_polar_longitudinal_frequency_cm-1": 579}, "structure": {"cell": {"a": 9.648, "b": 6.857, "c": 8.151, "beta": 115.01}, "sites": [["Ag", "4a", 0, 0, 0], ["Sr", "4e", 0, 0.4555, 0.25], ["F", "4e", 0, 0.0664, 0.25], ["F", "8f", 0.0107, 0.3012, 0.9775], ["F", "8f", 0.2305, 0.0226, 0.6176]], "relaxed_in": "r²SCAN", "starting_structure": "a calculated one from the Alexandria database"}, "ground_state": {"method": "r²SCAN", "program": "dft", "energy_above_hull_meV_per_atom": 72, "magnetic_order": "antiferromagnetic"}, "notes_on_the_results": {"notes": ["Of the 3.94 that the ions add to the mean permittivity, 0.58 comes from the vibration at 127 cm⁻¹ (kinetic energy 75% F and 23% Sr), 0.47 from that at 87 cm⁻¹ (45% F, 28% Ag and 27% Sr) and 0.40 from that at 475 cm⁻¹ (87% F and 13% Ag). The polar vibrations' mean frequency, weighted by what each adds and taken over inverse squares, is 145 cm⁻¹.", "The lowest optical vibration's kinetic energy is 100% F, and the highest one's 82% F and 18% Ag.", "The lowest vibration at Γ, at 22 cm⁻¹, is too near zero to tell whether the crystal would distort.", "Where the gap without exact exchange is narrow or closed, as it is here, HSE06's electronic permittivity can be far off.", "Whether it has a gap depends on its magnetic state, since it is a metal in at least one other that was tried.", "The structure's symmetry forbids piezoelectricity.", "For comparison, the crystal was relaxed again and calculated wholly in PBEsol, with a U of 5 eV on Ag. Its volume there is 0.3% smaller. Its gap on the k-mesh is then 0.45 eV. That gives a mean electronic permittivity of 7.30 and a static one of 11.6, with the lowest vibration at 28 cm⁻¹. That relaxation, and any run in PBEsol with phonons or Berry phases, count in this record's times, but not in its values.", "The remaining notes are on the crystal's structure and ground state.", "Against the structure on which the magnetic orders were first compared, the lowest one's relaxation strains the crystal by up to 1.3% and shifts atoms by up to 0.04 Å.", "Without a U, the gap in r²SCAN of a compound with moments on an open d shell can be several times too narrow."]}, "run_times": {"this_property": ["r²SCAN finite-difference Γ-point phonons with their ground state (28 atoms, 100 k-points, spin-polarised): 90 min on 16 vCPUs (Intel Xeon).", "r²SCAN single point with Berry-phase polarisation, 43 runs (28 atoms, 140 k-points, spin-polarised): 90 s to 4.8 min each on 16 vCPUs (Intel Xeon), summing to 2.1 h.", "HSE06 single point (28 atoms, 24 k-points, spin-polarised): 5.7 min on 16 vCPUs (Intel Xeon).", "HSE06 DFPT permittivity and Born charges with their ground state (28 atoms, 24 k-points, spin-polarised): 88 min on 32 vCPUs (Intel Xeon).", "PBEsol+U single point, 3 runs (28 atoms, spin-polarised): from 13 s (24 k-points) to 35 s (100 k-points) on 16 vCPUs (AMD EPYC), summing to 71 s.", "PBEsol+U relaxation (28 atoms, 48 k-points, spin-polarised, 5 steps): 25 s on 16 vCPUs (AMD EPYC).", "PBEsol+U single point with band energies, 3 runs (28 atoms, 100 k-points, spin-polarised): from 27 s (bands at 45 k-points) to 70 s (bands at 188 k-points) on 16 vCPUs, summing to 2.6 min.", "PBEsol+U DFPT Γ-point phonons, permittivity and Born charges with their ground state (28 atoms, 100 k-points, 315-point k-mesh for the density and further k-points of its own for the field's response, spin-polarised): 13 min on 32 vCPUs (Intel Xeon).", "Together these used 114 vCPU-hours."]}}